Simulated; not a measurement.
{"formula": "Na4MgSi2Se6", "space_group": "C2", "property": "Raman spectrum", "method": {"name": "harmonic modes at Γ, from force constants, Born charges and Raman tensors by perturbation theory in r²SCAN, with Placzek's formula for a powder's areas at 532 nm and 300 K, off resonance", "program": "The DFT code, with our own scripts for the modes, their symmetries and their areas", "known_error": "In our tests on 40 insulators, half of 110 measured Raman lines were met within 1.4%, and nine in ten within 7%; the line of largest area was the one that is measured strongest in 8 of 10 crystals (whose spectra we took from memory), and no efficiency was set against a measured one."}, "notes": ["Strongest means of largest area. Widths aren't calculated, and a narrow line may stand taller.", "Only a few kinds of bond are examined in naming a mode's motion, so it may also stretch others.", "Polar modes are given at their transverse frequencies, with only the Raman area that is scattered within about 15 cm⁻¹ of those. Their longitudinal and oblique waves scatter at other frequencies, and are left out of the lines, the total and the shares.", "The remaining notes are on the crystal's structure and ground state.", "The gap in r²SCAN is typically 20 to 30% too narrow, by our tests."], "structure": {"cell": {"a": 7.655, "b": 11.856, "c": 7.052, "beta": 106.79}, "sites": [["Na", "2a", 0, 0, 0], ["Na", "2a", 0, 0.3125, 0], ["Na", "2a", 0, 0.6369, 0], ["Na", "2b", 0, 0.4664, 0.5], ["Mg", "2b", 0, 0.8257, 0.5], ["Si", "4c", 0.1584, 0.1507, 0.5543], ["Se", "4c", 0.2298, 0.9856, 0.7305], ["Se", "4c", 0.2313, 0.8041, 0.2553], ["Se", "4c", 0.2355, 0.6598, 0.7153]], "relaxed_in": "r²SCAN", "starting_structure": "a calculated one from the Materials Project"}, "values": {"lines_allowed_by_symmetry": 36, "strongest_line_cm-1": 211, "strongest_line_percent_of_area": 54, "strongest_line_efficiency_1e-9_per_cm_per_sr": 650, "total_efficiency_1e-9_per_cm_per_sr": 1200, "lines": [{"frequency_cm-1": 77, "symmetry": "B", "area_percent_of_strongest": "<1", "kinetic_energy_and_motion": "Se 83%, Na 16%; turns Si₂Se₆ groups"}, {"frequency_cm-1": 79, "symmetry": "A", "area_percent_of_strongest": 3, "kinetic_energy_and_motion": "Se 90%"}, {"frequency_cm-1": 83, "symmetry": "B", "area_percent_of_strongest": "<1", "kinetic_energy_and_motion": "Se 73%, Na 24%"}, {"frequency_cm-1": 87, "symmetry": "A", "area_percent_of_strongest": 1, "kinetic_energy_and_motion": "Se 88%"}, {"frequency_cm-1": 88, "symmetry": "B", "area_percent_of_strongest": "<1", "kinetic_energy_and_motion": "Se 82%; turns Si₂Se₆ groups"}, {"frequency_cm-1": 96, "symmetry": "B", "area_percent_of_strongest": 6, "kinetic_energy_and_motion": "Se 62%, Na 36%; bends Si₂Se₆ groups"}, {"frequency_cm-1": 97, "symmetry": "A", "area_percent_of_strongest": 5, "kinetic_energy_and_motion": "Se 76%, Na 23%; bends Si₂Se₆ groups"}, {"frequency_cm-1": 106, "symmetry": "A", "area_percent_of_strongest": 1, "kinetic_energy_and_motion": "Na 73%, Se 23%"}, {"frequency_cm-1": 109, "symmetry": "B", "area_percent_of_strongest": "<1", "kinetic_energy_and_motion": "Na 58%, Se 38%"}, {"frequency_cm-1": 111, "symmetry": "B", "area_percent_of_strongest": "<1", "kinetic_energy_and_motion": "Na 60%, Se 32%"}, {"frequency_cm-1": 116, "symmetry": "A", "area_percent_of_strongest": 4, "kinetic_energy_and_motion": "Se 71%, Na 25%; bends Si₂Se₆ groups"}, {"frequency_cm-1": 119, "symmetry": "B", "area_percent_of_strongest": "<1", "kinetic_energy_and_motion": "Na 76%, Se 21%"}, {"frequency_cm-1": 125, "symmetry": "B", "area_percent_of_strongest": 2, "kinetic_energy_and_motion": "Se 44%, Na 43%"}, {"frequency_cm-1": 127, "symmetry": "A", "area_percent_of_strongest": 5, "kinetic_energy_and_motion": "Se 94%; bends Si₂Se₆ groups"}, {"frequency_cm-1": 138, "symmetry": "B", "area_percent_of_strongest": 4, "kinetic_energy_and_motion": "Se 55%, Na 31%; bends Si₂Se₆ groups"}, {"frequency_cm-1": 138, "symmetry": "A", "area_percent_of_strongest": 1, "kinetic_energy_and_motion": "Se 77%, Na 18%; bends Si₂Se₆ groups"}, {"frequency_cm-1": 140, "symmetry": "B", "area_percent_of_strongest": 2, "kinetic_energy_and_motion": "Na 68%, Se 24%"}, {"frequency_cm-1": 143, "symmetry": "A", "area_percent_of_strongest": 3, "kinetic_energy_and_motion": "Na 64%, Se 34%"}, {"frequency_cm-1": 150, "symmetry": "A", "area_percent_of_strongest": 16, "kinetic_energy_and_motion": "Se 76%; bends Si₂Se₆ groups"}, {"frequency_cm-1": 157, "symmetry": "B", "area_percent_of_strongest": 1, "kinetic_energy_and_motion": "Na 55%, Se 33%"}, {"frequency_cm-1": 161, "symmetry": "A", "area_percent_of_strongest": 5, "kinetic_energy_and_motion": "Na 70%, Se 27%"}, {"frequency_cm-1": 167, "symmetry": "B", "area_percent_of_strongest": "<1", "kinetic_energy_and_motion": "Na 85%"}, {"frequency_cm-1": 168, "symmetry": "B", "area_percent_of_strongest": "<1", "kinetic_energy_and_motion": "Se 50%, Na 20%, Si 15%; bends Si₂Se₆ groups"}, {"frequency_cm-1": 170, "symmetry": "A", "area_percent_of_strongest": 2, "kinetic_energy_and_motion": "Na 74%, Se 23%"}, {"frequency_cm-1": 179, "symmetry": "B", "area_percent_of_strongest": "<1", "kinetic_energy_and_motion": "Na 45%, Mg 33%, Se 21%; stretches Mg–Se"}, {"frequency_cm-1": 187, "symmetry": "B", "area_percent_of_strongest": 2, "kinetic_energy_and_motion": "Na 54%, Se 23%, Mg 20%"}, {"frequency_cm-1": 194, "symmetry": "A", "area_percent_of_strongest": 2, "kinetic_energy_and_motion": "Mg 80%, Se 16%; stretches Mg–Se"}, {"frequency_cm-1": 194, "symmetry": "B", "area_percent_of_strongest": "<1", "kinetic_energy_and_motion": "Na 69%, Se 16%"}, {"frequency_cm-1": 204, "symmetry": "B", "area_percent_of_strongest": "<1", "kinetic_energy_and_motion": "Mg 52%, Se 32%; stretches Mg–Se"}, {"frequency_cm-1": 211, "symmetry": "A", "area_percent_of_strongest": 100, "kinetic_energy_and_motion": "Se 98%; stretches Si–Si"}, {"frequency_cm-1": 291, "symmetry": "B", "area_percent_of_strongest": "<1", "kinetic_energy_and_motion": "Si 65%, Se 30%; stretches Si–Se symmetrically"}, {"frequency_cm-1": 405, "symmetry": "A", "area_percent_of_strongest": 1, "kinetic_energy_and_motion": "Si 82%, Se 17%; stretches Si–Se antisymmetrically"}, {"frequency_cm-1": 413, "symmetry": "A", "area_percent_of_strongest": 2, "kinetic_energy_and_motion": "Si 84%; stretches Si–Se antisymmetrically"}, {"frequency_cm-1": 415, "symmetry": "B", "area_percent_of_strongest": 4, "kinetic_energy_and_motion": "Si 84%; stretches Si–Se antisymmetrically"}, {"frequency_cm-1": 430, "symmetry": "B", "area_percent_of_strongest": "<1", "kinetic_energy_and_motion": "Si 79%, Se 17%; stretches Si–Se antisymmetrically"}, {"frequency_cm-1": 532, "symmetry": "A", "area_percent_of_strongest": 6, "kinetic_energy_and_motion": "Si 97%; stretches Si–Se symmetrically"}], "optical_modes_by_where_symmetry_allows_them": {"Raman and infrared": "16A + 20B"}, "mean_electronic_permittivity": 4.7}, "ground_state": {"method": "r²SCAN", "program": "dft", "energy_above_hull_meV_per_atom": 0, "magnetic_order": "none"}, "notes_on_the_results": {"notes": ["In the vibration at 211 cm⁻¹, with the largest move of an atom taken as 0.1 Å, the first-order changes of length include +0.08 to +0.09 Å for Si–Se (2.27 to 2.30 Å long, and changing most at 2.30), +0.08 Å for Si–Si (2.32 Å long), −0.03 to +0.02 Å for Mg–Se (2.77 to 2.82 Å long, and changing most at 2.77) and −0.10 to +0.03 Å for Na–Se (2.91 to 3.15 Å long, and changing most at 3.15).", "For the three strongest lines, the sites with at least 15% of the kinetic energy are: Se3 (34%), Se2 (33%) and Se1 (30%) in the A line at 211 cm⁻¹; Se3 (28%), Se1 (25%) and Se2 (23%) in the A line at 150 cm⁻¹; Se1 (28%), Se3 (25%), Na1 (17%) and Na2 (16%) in the B line at 96 cm⁻¹. An element's sites are numbered in the structure's order.", "A separate calculation of its harmonic spectrum, by frozen waves, found no imaginary mode at its own wavevectors."]}, "run_times": {"this_property": ["r²SCAN DFPT Γ-point phonons, permittivity and Born charges with their ground state (13 atoms, 30 k-points, further k-points of its own for the field's response): 52 s on 16 vCPUs (AMD EPYC).", "r²SCAN DFPT Raman tensors and χ⁽²⁾ with their ground state (13 atoms, 3×3×3 k-mesh, 5×5×5 k-mesh for the density and further k-points of its own for the field's response): 4.1 min on 16 vCPUs (Intel Xeon).", "Together these used 79 vCPU-minutes."]}}